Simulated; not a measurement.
{"formula": "MnZn", "space_group": "P4/nmm", "property": "plasma frequency and Fermi velocity", "method": {"name": "r²SCAN", "program": "The DFT code and BoltzTraP2 26.3.1", "known_error": "In our tests on 28 metals, its plasma frequencies missed the measured ones by 13% in the median and were mostly too high, most of all in the magnets Fe and FeSn, at 1.7 and 2.6 times the measured."}, "notes": ["BoltzTraP2 interpolated the bands from 315 irreducible k-points. The sums over the Fermi surface are at 300 K, without spin–orbit coupling. The plasma frequency is Drude's, unscreened. All electrons are taken to have one mean free path λ, which isn't calculated. Correlations that make electrons heavier are left out.", "These are the figures of the magnetic order that is given, and can change much with that order.", "The remaining notes are on the crystal's structure and ground state.", "r²SCAN can give a metal moments that are too large, or that the real one lacks, and can choose the wrong order.", "r²SCAN's large moments on Mn made several metals' volumes over 5% too large in our tests."], "structure": {"origin_choice": 2, "cell": {"a": 2.875, "c": 6.918}, "sites": [["Mn", "2c", 0.25, 0.25, 0.126], ["Zn", "2c", 0.25, 0.25, 0.6215]], "relaxed_in": "r²SCAN", "starting_structure": "a calculated one from the Open Quantum Materials Database"}, "values": {"plasma_frequency_eV": 5.57, "rms_fermi_velocity_1e5_m_per_s": 6.6, "resistivity_times_mean_free_path_1e-16_ohm_m2": 10.7, "lowest_plasma_frequency_eV": 5.37, "highest_plasma_frequency_eV": 5.66, "resistivity_times_mean_free_path_along_best_axis_1e-16_ohm_m2": 9.9, "resistivity_times_mean_free_path_along_worst_axis_1e-16_ohm_m2": 12.8}, "ground_state": {"method": "r²SCAN", "program": "dft", "energy_above_hull_meV_per_atom": 48, "magnetic_order": "antiferromagnetic"}, "notes_on_the_results": {"notes": ["The plasma frequency is 5.66 eV in the ab plane and 5.37 along c, with a root mean square of 5.57. On their own k-mesh, these sums have 0.39 states per eV and atom at the Fermi level.", "The resistivity times λ is 9.90 × 10⁻¹⁶ Ω m² in the ab plane and 12.8 along c, with a harmonic mean of 10.7.", "The remaining notes are on the crystal's structure and ground state.", "The crystal lies 48 meV per atom above another structure of this formula, a measured one (COD 1522571) in space group Pm-3m."]}, "run_times": {"this_property": ["r²SCAN single point with band energies, 3 runs (4 atoms, 3,584 k-points, spin-polarised): from 14 s (bands at 135 k-points) to 17 s (bands at 320 k-points) on 16 vCPUs (AMD EPYC), summing to 45 s.", "BoltzTraP2, band interpolation and Boltzmann transport, 2 runs (4 atoms, 8 bands): 20 s (135 irreducible k-points) and 21 s (315 irreducible k-points) on 4 vCPUs (AMD EPYC).", "Together these used 15 vCPU-minutes."]}}